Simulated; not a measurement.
{"formula": "Zr4GeC2Bi", "space_group": "P-6m2", "property": "relaxed structure and formation energy", "method": {"name": "r²SCAN", "program": "dft", "known_error": "On alloys and other crystals with few anions or none in our tests, it missed measured formation enthalpies by 0.05 eV per atom and volumes by 1.5% on average. Its competing phases and elements may have used any of our builds. Put on one zero, their energies agreed within 0.13 meV per atom in nine of ten, but about one magnetic run in fifty ended in another state."}, "notes": ["A learned potential took the relaxation's first steps, and DFT finished it. No distortion of lower symmetry was looked for, except any that an order of spins or orbitals brings, so the crystal may be unstable against one.", "The values with spin–orbit coupling rest on a further run, with no atom moved. All the others leave it out.", "The hull is built from a list of measured and predicted phases of these elements, in the same method. Most of those were relaxed by a learned potential and then loosely by DFT, which in a few left the potential's cell as it was.", "In our tests the cohesive energies of 22 transition metals missed by 0.4 eV per atom on average, and a compound carries its elements' errors in proportion.", "Without spin–orbit coupling, which lowers free atoms of Tl, Pb, Bi and Po, the cohesive energy is too high.", "The states at the Fermi level are averaged over about 0.1 eV.", "A label such as Zr1 counts that element's sites, in the structure's order.", "Our list of phases has no other structure of this formula, so none was compared."], "structure": {"cell": {"a": 3.403, "c": 14.095}, "sites": [["Zr", "2g", 0, 0, 0.3263], ["Zr", "2h", "1/3", "2/3", 0.1506], ["Ge", "1a", 0, 0, 0], ["C", "2i", "2/3", "1/3", 0.2395], ["Bi", "1d", "1/3", "2/3", 0.5]], "relaxed_in": "r²SCAN", "before_relaxation": {"source": "a calculated one from the Open Quantum Materials Database", "space_group": "P-6m2", "cell": {"a": 3.398, "c": 14.263}, "sites": [["Zr", "2g", 0, 0, 0.3262], ["Zr", "2h", "1/3", "2/3", 0.1511], ["Ge", "1a", 0, 0, 0], ["C", "2i", "2/3", "1/3", 0.2396], ["Bi", "1d", "1/3", "2/3", 0.5]]}}, "values": {"formation_energy_eV_per_atom": -0.816, "energy_above_hull_meV_per_atom": 72, "cohesive_energy_eV_per_atom": 6.34, "band_gap_eV": 0.0, "states_at_fermi_level_per_eV_per_atom": 0.45, "unenhanced_sommerfeld_coefficient_mJ_per_K2_per_mol_of_atoms": 1.05, "density_g_per_cm3": 7.87, "volume_Å3_per_atom": 17.67, "magnetic_order": "none", "formation_energy_with_spin_orbit_eV_per_atom": -0.808, "band_gap_with_spin_orbit_eV": 0.0, "states_at_fermi_level_with_spin_orbit_per_eV_per_atom": 0.45, "dimensions_of_bonding": 3, "is_polar": false, "nearest_neighbours_Å": {"Zr–C": 2.31, "Zr–Ge": 2.89, "Zr–Bi": 3.14}, "neighbours": {"Zr1": "3 C at 2.31 Å, 3 Bi at 3.14 Å and 9 Zr (3 at 3.16 and 6 at 3.40 Å)", "Zr2": "3 C at 2.33 Å, 3 Ge at 2.89 Å and 9 Zr (3 at 3.16 and 6 at 3.40 Å)", "Ge": "6 Zr at 2.89 Å [distorted trigonal prism]", "C": "6 Zr (3 at 2.31 and 3 at 2.33 Å) [CZr₆ octahedron, angles 86 to 95°]", "Bi": "6 Zr at 3.14 Å and 6 Bi at 3.40 Å [anticuboctahedron]"}, "shortest_distances_of_other_pairs_Å": {"Ge–Ge": 3.4}, "lowest_mixture_of_other_formulas": [{"formula": "Zr3C2Bi2", "space_group": "R-3m", "share_of_atoms": 0.438, "formation_energy_eV_per_atom": -0.788, "structure_is_from": "our own calculations"}, {"formula": "Zr10Ge6C", "space_group": "P-31m", "share_of_atoms": 0.354, "formation_energy_eV_per_atom": -0.944, "structure_is_by_analogy": true}, {"formula": "ZrC", "space_group": "Fm-3m", "share_of_atoms": 0.208, "formation_energy_eV_per_atom": -1.003, "structure_is_from": "the Materials Project"}], "energy_above_that_mixture_meV_per_atom": 72}, "notes_on_the_results": {"notes": ["Through its 3 C, each Zr shares edges with 3 Zr, and corners with 9 Zr (Zr–C–Zr 94 to 179°). That count leaves out Ge and Bi.", "The formation energy is relative to ω-Zr (lower in r²SCAN than its usual form), diamond Ge, graphite and rhombohedral Bi.", "No lower state came from starting with parallel spins."]}, "run_times": {"relaxation_and_ground_state": ["The learned potential PET-MAD, first guess at the structure, which DFT may not use (8 atoms): 12 s on 4 vCPUs (AMD EPYC).", "r²SCAN single point, 5 runs (8 atoms): from 12 s (300 k-points, light settings) to 42 s (900 k-points) on 4 vCPUs (Intel Xeon), summing to 1.9 min.", "r²SCAN relaxation (8 atoms, 363 k-points, 5 steps): 30 s on 4 vCPUs (Intel Xeon).", "r²SCAN relaxation (8 atoms, 900 k-points, 4 steps): 17 s on 16 vCPUs (Intel Xeon).", "r²SCAN single point with band energies (8 atoms, 432 k-points, bands at 144 k-points): 36 s on 4 vCPUs (Intel Xeon).", "r²SCAN single point with density of states (8 atoms, 162 k-points, 1,296-point k-mesh for the density of states): 15 s on 4 vCPUs (Intel Xeon).", "r²SCAN+SOC single point with density of states (8 atoms, 162 k-points, 1,296-point k-mesh for the density of states): 26 s on 16 vCPUs (Intel Xeon).", "Together these used 25 vCPU-minutes."]}}